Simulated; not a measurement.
{"formula": "DyPd2Ge2", "space_group": "I4/mmm", "property": "electric field gradients and quadrupole couplings", "method": {"name": "r²SCAN", "program": "our DFT code", "known_error": "In our tests on 74 crystals, 83 quadrupole couplings of various elements lay typically 10% from the measured ones, and within 25% four times in five, though small ones can be far off."}, "notes": ["The gradients are for atoms at rest. Vzz is the tensor's principal value of largest size. A coupling is the size of eQVzz/h, for the isotope's tabulated quadrupole moment Q (Stone, IAEA, INDC(NDS)-0833, 2021).", "The gradient at Pd is what is left of large parts that cancel. In our repeats of gradients over 0.3 × 10²¹ V/m² that passed our other checks, our DFT code's and VASP's sizes differed by over a quarter at 3 of 36 sites of Pd and 12 of 55 of Pt.", "In our tests on five metals of lanthanides with 4f in the core, each relaxed in both codes, our DFT code's and VASP's gradients at atoms other than the lanthanide and Pt differed by up to a quarter, and small ones and their asymmetries by more.", "Any hyperfine field from the 4f moments of Dy is left out.", "The remaining notes are on the crystal's structure and ground state.", "Dy is calculated as trivalent, with its 4f electrons held in the core, so their moment and levels are left out. Its PAW file is pslibrary's, regenerated with an added f projector that was set by agreement with VASP."], "caution": "Some of these results are doubtful; see the notes after them.", "structure": {"cell": {"a": 4.223, "c": 10.142}, "sites": [["Dy", "2a", 0, 0, 0], ["Pd", "4d", 0, 0.5, 0.25], ["Ge", "4e", 0, 0, 0.3811]], "relaxed_in": "r²SCAN", "starting_structure": "a calculated one from the Materials Project"}, "values": {"sites": {"Dy": {"Vzz_1e21_V_per_m2": null}, "Pd": {"Vzz_1e21_V_per_m2": 1.87, "asymmetry": 0.0, "isotope": "105Pd", "quadrupole_coupling_size_MHz": 29.8, "highest_NQR_line_MHz": 8.94}, "Ge": {"Vzz_1e21_V_per_m2": 4.28, "asymmetry": 0.0, "Vzz_axis": "along c (towards a neighbouring Ge)", "isotope": "73Ge", "quadrupole_coupling_size_MHz": 20.3, "highest_NQR_line_MHz": 3.38}}}, "ground_state": {"method": "r²SCAN", "program": "our DFT code", "energy_above_hull_meV_per_atom": 0, "magnetic_order_without_4f_moments": "none"}, "notes_on_the_results": {"notes": ["In 10²¹ V/m², Vzz comes out as −1.36 (asymmetry 0.00) at Dy. That isn't given as a value, since the 4f electrons are frozen as a round shell, which leaves out their own gradient.", "By Löwdin's projections, Ge's p orbital along the axis of Vzz holds 0.90 electrons, and the two across it 1.07 each on average. These counts move charge from anions to cations, so they compare only between sites with like neighbours, and to about 0.03 electron. In our tests an imbalance of under 0.2 electron followed the gradient poorly.", "At Pd, a coarser mesh of k-points may change the gradient by up to a quarter, or by 0.04 × 10²¹ V/m² where it is small.", "The remaining notes are on the crystal's structure and ground state.", "Learned potentials relaxed some other structures of this formula and put them higher, and DFT didn't calculate them, so one may still be lower."]}, "run_times": {"this_property": ["Our DFT code, r²SCAN single point with electric field gradients, 2 runs (5 atoms): 15 s (2,025 k-points) and 28 s (4,608 k-points) on 4 vCPUs (AMD EPYC).", "Our DFT code, r²SCAN single point (5 atoms, 972 k-points): 27 s on 4 vCPUs (Intel Xeon).", "Together these used 4.7 vCPU-minutes."]}}